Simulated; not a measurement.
{"defect": "interstitial F", "stack": "orthorhombic Hf₀.₅Zr₀.₅O₂ between TiN(111) electrodes with 5.6 more O per nm²", "series": ["Interstitial F, in a stack of orthorhombic Hf₀.₅Zr₀.₅O₂ between TiN(111) electrodes with 5.6 more O per nm², by its depth", "Interstitial F inside the electrode, for orthorhombic Hf₀.₅Zr₀.₅O₂ between electrodes, by the electrode"], "model": "The clean cell has 374 atoms and an area of 160 Å², with sides of 15.2 and 10.5 Å. It repeats the electrode and the oxide with no vacuum, so it's a shorted capacitor with two interfaces, whose outer planes of metal are 18.1 Å apart. The electrode is 7 atomic planes of rock-salt TiN(111), ending in Ti. It's strained by +1.6% and +1.3% in the plane, to fit the oxide, which has r²SCAN's lattice. The oxide has 9 O atoms beyond its formula for each interface. Its interior is polarised across the layers, from interface 2 towards interface 1, and its planes of Hf and Zr alternate. From interface 1 to 2, its planes of 12 cations have 20, 24, 25, 24, 24, 24 and 21 O atoms before, between and after them. The oxide's first layer at interface 1 is polarised the other way, which makes a head-to-head wall about 5 Å in, with an extra O atom. The learned potential PET-MAD annealed its faces from 2200 K, with springs that kept the electrode whole and the layers from mixing. r²SCAN took the lowest of 3 such stacks, tried 14 local disturbances on it (none of the last round lowered it by over 0.06 eV), and relaxed its atoms and period. It is one model, and a real interface has many structures. The Zr atoms at the head-to-head wall can trap electrons, which then count in the charge state of a defect beside them.", "method": "Plane-wave PAW DFT, with waves that fade out about a cutoff of 510 eV and end at 561, a shifted 2×2×1 k-mesh and 0.2 eV of Gaussian smearing, extrapolated to none. The meta-GGA r²SCAN relaxed all the atoms. The screened hybrid HSE06, the meta-GGA LAK and the GGA PBEsol are single points on its structures. Each functional's last run had a search for lower electronic states, and a free spin unless a note says otherwise. A hybrid gives the oxide the widest gap of these, and is the least suited to the metal. The learned potential PET-MAD tried it in 14 voids of this region, and relaxed 26 more starts around the best. r²SCAN relaxed 5 of the resulting forms. Before r²SCAN's lowest form was chosen, another learned potential relaxed 64 distortions of the best so far, which gave no new form to try. The lattice is the clean stack's. Every formation energy includes r²SCAN's step to a 4×4×1 mesh, which is −0.04 eV. The oxide's band edges are its bulk's in the same functional, lined up by the potential at its inner atoms. The cell is neutral, so any charge on the defect comes from the electrodes, whose Fermi level sets it. Every value is for this cell's 6.3 × 10¹³ defects per cm², with no correction to a lone defect. Inside the oxide that density favours smaller charges, lowers a positive defect's levels and raises a negative one's. No value has vibrations or temperature.", "known_errors": "Against 10 measured barriers for electrons, in stacks with stoichiometric interfaces, HSE06 was 1.34 eV off on average (42% of their size), mostly too low. That failed our check, as it did no better between like cases than predicting no change. Against 8 measured barriers for electrons, in stacks with oxidised interfaces, HSE06 was 0.80 eV off on average (25% of their size), mostly too low. That failed our check, as it did no better between like cases than predicting no change. A defect's shift of the barrier had the measured sign in 9 of 9 cases in HSE06, as a median over sites, though 7 of those medians were under 0.1 eV. No formation energy or size of a shift was checked. Where this model's barriers differ from a real gate's, a defect inside the oxide can take another charge there, and its energy differs by about its charge times that. In r²SCAN, doubling the cell's area (at one k-point) lowered the formation energies of charged defects inside the oxide by 0.07 to 0.21 eV in HfO₂ (four cases, averaging 3.5% of their mean size) and by 0.4 to 0.5 eV in SiO₂ (three, 23%). It moved two in amorphous Al₂O₃ by −0.1 and +0.7 eV, the second of which had rebuilt the small cell's glass, and two at an interface by up to 0.06 eV. A harder search, from other random starts, agreed within 0.02 eV in 22 of 23 sampled cases, and lowered one O vacancy in a glass by 1.4 eV (23%). Both used only PET-MAD. Further starts from another learned potential lowered 5 of 50 cases by over 0.1 eV, by a median of 0.4 eV (19%) and up to 4.8, and the method says whether this case had those. No search annealed, so a lower form can still be missed, above all in a glass.", "notes": ["In every relaxation with r²SCAN the atom left this region, so those values are of what it became.", "In LAK, r²SCAN and PBEsol the oxide's inner atoms hold a little charge at the Fermi level, in the tails of the electrode's states or in states of their own.", "The clean oxide has filled states of its own in its gap, 1.1 eV under the Fermi level in r²SCAN.", "With a free spin HSE06 makes a false magnet of this electrode (0.19 μB on its average atom), so its values here have no spin."], "conventions": "A formation energy exchanges atoms with F₂ molecules. Edges and peaks count from the Fermi level, and the near atoms' places from the defect, with z rising through the oxide from interface 1 to 2. The barrier runs from the Fermi level to the oxide's conduction edge. The bands' shift fades towards a far electrode because the two are shorted. The barrier's shift follows that of the bands back to the nearer interface, and a positive one raises the electrode's effective work function.", "formation_energy_eV": {"HSE06": -1.49, "LAK": -1.2, "r²SCAN": -1.34, "PBEsol": -1.0}, "electron_barrier_of_the_clean_interface_eV": {"HSE06": 0.32, "LAK": 0.12, "r²SCAN": 0.15, "PBEsol": 0.09}, "shift_of_that_barrier_eV": {"HSE06": 0.15, "LAK": 0.1, "r²SCAN": 0.1, "PBEsol": 0.07}, "agreement_of_the_functionals": {"formation_energy": "the same sign in all, with a spread of 0.49 eV, or 39% of its mean size", "shift_of_the_barrier": "the same sign in all, with a spread of 0.08 eV, or 76% of its mean size"}, "relaxed_structure": {"r²SCAN": {"bonds_angstrom": {"F375": {"Ti93": 2.06, "Ti88": 2.11, "Ti92": 2.14, "Ti131": 2.41, "Ti135": 2.52}}, "new_bonds_between_host_atoms_angstrom": {"N110–Hf161": 2.09}, "broken_bonds_angstrom": {"Ti88–N110": 3.69, "Ti92–N110": 3.56, "Ti93–N110": 3.82, "Ti126–O147": 2.78, "Ti130–O149": 2.98, "O148–Hf161": 3.07}, "largest_move_of_a_host_atom_angstrom": {"within 5 Å": 1.78, "beyond": 0.26}, "near_atoms_angstrom": {"F375": [0.0, 0.0, 0.0], "Ti93": [0.03, 1.89, -0.83], "Ti88": [-1.65, -1.04, -0.81], "Ti92": [1.69, -1.04, -0.8], "N110": [0.16, -0.27, 2.32], "Ti131": [-1.43, 0.8, 1.77], "Ti135": [1.65, 0.88, 1.69], "N71": [-1.49, 0.82, -1.97], "N75": [1.54, 0.82, -1.96], "N70": [0.02, -1.82, -1.94], "Ti130": [-0.11, -2.11, 1.8], "N111": [-1.5, 2.52, 0.51], "N106": [-2.97, -0.04, 0.48], "N115": [1.56, 2.56, 0.47], "N114": [3.03, -0.03, 0.47], "N113": [1.52, -2.65, 0.53], "Ti50": [0.02, -0.07, -3.15]}}}, "electrons": {"HSE06": {"oxide_edges_nearest_the_defect_in_the_clean_stack_eV": {"valence": -5.24, "conduction": 0.32}, "bader_charges": {"F375": -0.89, "Ti93": 1.86, "Ti88": 1.83, "Ti92": 1.86, "Ti131": 1.76, "Ti135": 1.78}, "their_changes_from_the_clean_stack": {"Ti93": 0.03, "Ti88": 0.0, "Ti92": 0.0, "Ti131": -0.02, "Ti135": 0.05}, "shift_of_the_oxide's_bands_eV_by_distance_from_that_interface": {"4 Å": 0.1, "6 Å": 0.11, "9 Å": 0.08, "12 Å": 0.06, "14 Å": 0.03}}, "LAK": {"oxide_edges_nearest_the_defect_in_the_clean_stack_eV": {"valence": -4.46, "conduction": 0.12}, "bader_charges": {"F375": -0.88, "Ti93": 1.88, "Ti88": 1.85, "Ti92": 1.88, "Ti131": 1.76, "Ti135": 1.79}, "their_changes_from_the_clean_stack": {"Ti93": 0.03, "Ti88": 0.0, "Ti92": 0.0, "Ti131": -0.03, "Ti135": 0.04}, "spin_on_the_near_atoms_muB": 0.19, "shift_of_the_oxide's_bands_eV_by_distance_from_that_interface": {"4 Å": 0.08, "6 Å": 0.08, "9 Å": 0.06, "12 Å": 0.04, "14 Å": 0.02}}, "r²SCAN": {"oxide_edges_nearest_the_defect_in_the_clean_stack_eV": {"valence": -4.3, "conduction": 0.15}, "bader_charges": {"F375": -0.87, "Ti93": 1.82, "Ti88": 1.79, "Ti92": 1.82, "Ti131": 1.73, "Ti135": 1.75}, "their_changes_from_the_clean_stack": {"Ti93": 0.03, "Ti88": 0.0, "Ti92": 0.01, "Ti131": -0.02, "Ti135": 0.04}, "spin_on_the_near_atoms_muB": 0.0, "shift_of_the_oxide's_bands_eV_by_distance_from_that_interface": {"4 Å": 0.07, "6 Å": 0.08, "9 Å": 0.06, "12 Å": 0.04, "14 Å": 0.03}}, "PBEsol": {"oxide_edges_nearest_the_defect_in_the_clean_stack_eV": {"valence": -3.78, "conduction": 0.09}, "bader_charges": {"F375": -0.85, "Ti93": 1.72, "Ti88": 1.7, "Ti92": 1.72, "Ti131": 1.65, "Ti135": 1.67}, "their_changes_from_the_clean_stack": {"Ti93": 0.03, "Ti88": 0.0, "Ti92": 0.01, "Ti131": 0.0, "Ti135": 0.04}, "spin_on_the_near_atoms_muB": 0.0, "shift_of_the_oxide's_bands_eV_by_distance_from_that_interface": {"4 Å": 0.05, "6 Å": 0.06, "9 Å": 0.04, "12 Å": 0.03, "14 Å": 0.02}}}, "run_times": ["survey of an interstitial's places with the learned potential PET-MAD (375 atoms): 349 s on 16 vCPUs (Intel Xeon).", "search of the defect's forms with the learned potential PET-MAD (375 atoms): 1,022 s on 16 vCPUs (AMD EPYC).", "relaxation with r²SCAN, 7 runs (374 to 375 atoms): 123 to 1,369 s each on 32 vCPUs (AMD EPYC, AMD EPYC 9755, Intel Xeon).", "single point with r²SCAN, 4 runs (374 to 375 atoms): 436 to 3,957 s each on 32 vCPUs (AMD EPYC, AMD EPYC 9755, Intel Xeon).", "relaxations with a learned potential, and not DFT (375 atoms): 15 s on one shared H100.", "single point with HSE06, 2 runs (374 atoms): 148 to 2,319 s each on one H200.", "run in the DFT code that needed a larger machine (375 atoms): 2,446 s on 60 vCPUs (Intel Xeon).", "single point with HSE06 (375 atoms): 153 s on one H100.", "single point with LAK, 2 runs (374 to 375 atoms): 1,137 to 4,385 s each on 32 vCPUs (AMD EPYC, Intel Xeon).", "single point with PBEsol, 2 runs (374 to 375 atoms): 508 to 880 s each on 32 vCPUs (AMD EPYC, Intel Xeon)."]}